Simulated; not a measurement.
{"formula": "SrAgAuSn2", "space_group": "I-4m2", "property": "orbital make-up of the electronic states", "method": {"name": "r²SCAN, with Löwdin's projections of the states", "program": "our DFT code", "known_error": "In our tests on 61 crystals, our DFT code and VASP agreed within 0.05 eV on a centre and 1 point on a share nine times in ten, but another choice of orbitals often changes a share by 10 to 60% of itself, and typically moves a centre by 0.1 eV, or by 0.3 for an early metal's d and 0.7 for a metal's p."}, "notes": ["Our DFT code projects the states on free atoms' orbitals, made orthogonal by Löwdin's method, and our own script averages over energy, so counts and shares are approximate.", "A shell's centre is the mean energy of the middle 80% of its filled states, over all its element's atoms, and its marks are the means around their 10% and 90% points. Its count includes its share of the bonds, so a formally empty shell has one too.", "Energies are from the Fermi level, and states are counted down to −12 eV, or −17 for Sn 5s and Sn 5p. A shell may have gaps between its marks, so its centre is a mean and needn't be a level. Weight in a distant band can pull a mark far out, and the centre too.", "Densities of states are of both spins, and are converged to about 5%, except beside narrow peaks and in dips. Those at the Fermi level are averaged over about 0.1 eV, so beside a steep edge they take in its tail.", "The rest of the states lies in shells that aren't named, such as most elements' outer s, or in no orbital, as between the atoms. Most metals' empty p shells aren't projected on, so their neighbours' counts and shares take in part of that weight.", "The empty d shell of Sr is projected on for the shares, and not for the counts.", "The d shell of Sr is wide enough to take in part of the neighbours' states, so its weight at the Fermi level can be too high.", "These states are calculated without spin–orbit coupling, which would split Au 5d and Sn 5p."], "values": {"filled_shells": {"Ag 4d": {"electrons_per_atom": 9.8, "centre_eV": -5.14, "lower_mark_eV": -5.8, "upper_mark_eV": -4.2}, "Au 5d": {"electrons_per_atom": 9.7, "centre_eV": -4.8, "lower_mark_eV": -5.7, "upper_mark_eV": -3.5}, "Sn 5s": {"electrons_per_atom": 1.6, "centre_eV": -7.55, "lower_mark_eV": -9.4, "upper_mark_eV": -2.2}, "Sn 5p": {"electrons_per_atom": 3.3, "centre_eV": -2.74, "lower_mark_eV": -6.1, "upper_mark_eV": -0.5}}, "states_at_the_fermi_level_per_eV_per_atom": 0.31, "mean_states_per_eV_per_atom_in_ranges_from_the_fermi_level": {"−1.5 to 0 eV": 0.46, "−0.3 to 0 eV": 0.34, "0 to 0.3 eV": 0.3, "0 to 1.5 eV": 0.25}, "shares_at_the_fermi_level_percent": {"Sn 5p": 54, "Sr 4d": 19, "Sn 5s": 6, "Au 5d": 6, "Ag 4d": 4, "the rest": 11}, "states_at_the_fermi_level_per_eV_per_atom_of_its_element": {"Sr 4d": 0.29, "Ag 4d": 0.063, "Au 5d": 0.092, "Sn 5s": 0.047, "Sn 5p": 0.41}}, "structure": {"cell": {"a": 4.73, "c": 11.407}, "sites": [["Sr", "2a", 0, 0, 0], ["Ag", "2c", 0, 0.5, 0.25], ["Au", "2d", 0, 0.5, 0.75], ["Sn", "4e", 0, 0, 0.3757]], "relaxed_in": "r²SCAN", "starting_structure": "a calculated one from the Alexandria database"}, "ground_state": {"method": "r²SCAN", "program": "our DFT code", "energy_above_hull_meV_per_atom": 21, "magnetic_order": "none"}, "notes_on_the_results": {"notes": ["Within 1.5 eV of the Fermi level the density of states, per eV and atom and averaged over about 0.1 eV, is highest (0.57) at −1.05 eV. It stays above half of that from −2.68 to +0.68 eV, which reaches beyond those 1.5 eV. Within 1.5 eV of the Fermi level it is lowest (0.16) at +1.15 eV."]}, "run_times": {"this_property": ["Our DFT code, r²SCAN single point with density of states, 2 runs (5 atoms, 8×8×8 k-mesh, 15×15×15 k-mesh for the density of states): 62 to 67 s each on 4 vCPUs (AMD EPYC).", "Of these, the runs added for the analysis of the shells (methods run: r²SCAN) used 4.5 vCPU-minutes.", "Of these, the runs added for the analysis of the Fermi level (methods run: r²SCAN) used 4.1 vCPU-minutes.", "A calculation may also rest on runs that weren't added for it."]}}